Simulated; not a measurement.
{"property": "hyperfine couplings of a paramagnetic defect, as ESR and ENDOR would see them", "host": "monoclinic HfO₂", "formula": "HfO2", "defect": "an interstitial Li", "symbol": "Li_i", "charge": 0, "spin_S": "1/2", "method": "Every coupling is calculated by DFT, and not measured, in the plane-wave PAW program VASP 6.6.1 (a patched build), with the tensors as in Szász, Hornos, Marsman and Gali (Phys. Rev. B 88, 075202). Each is under its method's name: the screened hybrid HSE06; DD-PBE0, an unscreened hybrid with a share of 1/ε∞ = 0.22 of exact exchange (with ε∞ from r²SCAN in our DFT code); the meta-GGA r²SCAN; or the GGA PBEsol. With less exact exchange a trapped carrier tends to spread further. The cell has 144 sites, on r²SCAN's lattice from our DFT code, with the Γ point alone, a cutoff of 435 eV and the PAW files Hf_sv, Li_sv_GW and O. The starting structure and the spin came from an earlier search over sites, shapes and spins, in r²SCAN and HSE06 in our DFT code. HSE06 relaxed it at that spin, aiming at forces under 0.05 eV/Å. Each method was then made self-consistent at that one structure and spin, from HSE06's orbitals. The contact term includes VASP's perturbative term for the core's polarisation at O, which VASP finds with a GGA's potential in every method. It leaves out the frozen core's polarisation at Hf. No quadrupole coupling is given for Hf, as the field gradient there depends too much on the PAW file or on spin–orbit coupling. The calculation is scalar-relativistic, with no spin–orbit coupling, and so has no g shift and no orbital term. It has no vibrations either. Nuclear spins, moments and abundances are from EasySpin's table, after Stone (IAEA INDC(NDS)-0658 and 0650).", "lab_check": "Couplings of a host's own d metal, or of a guest like it, with spin in its d shell are hardly checked, and may be as poor as those of other transition metals. For transition-metal guests' own nuclei, the method missed its check against 28 measured couplings: HSE06's median error in a coupling's size was 39%, with 8 within 30%. DD-PBE0's was 39%, r²SCAN's 51% and PBEsol's 48%. Even the 16 d³ and d⁵ ions of V to Fe, which have little orbital moment, were all too small in size in HSE06, by 30 to 57%. The 5 d⁷ and d⁸ ions of Co, Ni and Cu, whose orbital term is left out, were all too large, by 15 to 216%. For nuclei other than transition-metal guests' own, the method passed its check against 73 measured couplings of 45 centres: HSE06's median error in a coupling's size was 7%, with 65 within 30%. DD-PBE0's was 7%, r²SCAN's 10% and PBEsol's 19%. HSE06's median error in 16 measured quadrupole couplings' sizes was 8%, and 58 of 71 centres had the point group of their source's model. Signs weren't checked, and many of the measured values were read from abstracts or from others' tables. Another 8 measured centres have no finished calculation.", "known_error": "In tests in HSE06 on a few centres, the largest coupling of the atom with the most spin changed by up to 7% in a cell twice as large (5 centres, in SiC, AlN, Si₃N₄ and HfO₂), by up to 3% with a higher cutoff and finer grids (9 centres), and by under 1% when relaxed further (10). In the first two of those tests, weaker couplings changed by up to 11% and 6%. All of those were at the Γ point. For five more centres in smaller cells of InGaZnO₄, In₂O₃ and ZnO, three of them at a mean-value point, the higher cutoff and finer grids changed none by over 4%. In narrower gaps the spin reaches further, and the errors are larger: for Se⁺ in Si, in PBEsol, 512 sites on a mesh changed the nearest Si's coupling by about 20%, and a weaker one by over a factor of two. Each PAW file was tested on a few small radicals or free ions, against all-electron X2C in PySCF in the same functional, with the coupling's operator by our own code. Each isotope below has VASP's error in a for the worst test with s-like spin, and for the worst with pure p or d spin, whose a comes from polarisation alone, where there was such a test. Those errors are percentages of the all-electron HSE06 value, and a positive one lies on the side away from zero. With p or d spin, much of r²SCAN's and PBEsol's difference from HSE06 in a is this error in the core's treatment, so b and the atoms' spins compare the functionals more fairly. The field gradients weren't tested in that way. Quadrupole couplings of B, Zn, Ga, Ge and In may be somewhat off. Searching 61 defects again, with three times the random moves, found a lower state at 7 of their 183 stable charges (4%).", "definitions": "Couplings are for H = S·A·I, with the state's whole spin S, and include the sign of the isotope's magnetic moment. The isotropic part a is the contact term. The axial part b is half of the dipolar principal value of largest size, so an axial tensor has a + 2b along its axis and a − b across it. At g = 2, 28.0 MHz splits a line by 1 mT. Vzz is the electric field gradient's principal value of largest size, and η is |Vxx − Vyy|/|Vzz|. In the methods other than HSE06, b and Vzz are from the principal values whose axes lie nearest to HSE06's. An atom's spin is the net spin, in electrons, of all the space that is nearer to it than to any other atom, so a vacancy's is shared among its neighbours. The parts by angular momentum are those within its PAW sphere, which misses much of a diffuse orbital and can take in some of a neighbour's. Places are in Å from the defect's middle. They and the axes are in the Cartesian frame of the primitive cell below. A small v is a vacancy.", "notes": ["In the search this charge was never the lowest, at any Fermi level in the gap, so it would be seen only out of equilibrium, as after light or irradiation.", "Spin lies in the d shell of Hf. Except in high-spin d⁵ and octahedral d³, the missing orbital term can change its couplings by up to a factor of three, or even their sign.", "The quadrupole coupling of Li may be somewhat too large. "], "structure_in_HSE06": {"in_words": "One Li lies between the sites, with 5 O at 1.82 to 2.11 Å and 2 Hf at 2.43 to 2.60 Å.", "atoms_as_element_x_y_z_spin": ["Li 0.00 0.00 0.00 0.01", "O 0.88 -1.46 -0.64 0.00", "O 0.33 1.02 -1.58 0.00", "O -0.04 1.85 0.89 0.05", "O 0.42 -0.58 1.93 0.01", "O -1.86 -0.95 0.29 0.01", "Hf -1.44 0.59 1.87 0.29", "Hf 2.18 0.02 -1.42 0.00", "O -2.45 1.51 0.07 0.03", "Hf -0.85 -2.61 -0.92 0.00", "Hf -0.85 2.63 -0.91 0.00", "Hf 1.61 -2.13 1.27 0.00", "O -1.49 -1.11 -2.32 0.00"]}, "spin_on_all_atoms_by_element": {"HSE06": {"Hf": 0.63, "Li": 0.01, "O": 0.36}, "DD-PBE0": {"Hf": 0.63, "Li": 0.01, "O": 0.36}, "r²SCAN": {"Hf": 0.64, "Li": 0.01, "O": 0.36}, "PBEsol": {"Hf": 0.62, "Li": 0.01, "O": 0.37}}, "isotopes": {"⁷Li": {"I": "3/2", "γ/2π_MHz/T": 16.548, "Q_barn": -0.04, "natural_abundance_percent": 92.41, "tests_on_radicals": {"with s-like spin": {"all_electron_a_in_HSE06_MHz": 385, "VASP's_error_percent": {"HSE06": -5, "r²SCAN": -7, "PBEsol": -4}}}}, "¹⁷⁷Hf": {"I": "7/2", "γ/2π_MHz/T": 1.728, "Q_barn": 3.37, "natural_abundance_percent": 18.6, "tests_on_radicals": {"with pure d spin": "none", "with s-like spin": {"all_electron_a_in_HSE06_MHz": 511, "VASP's_error_percent": {"HSE06": 10, "r²SCAN": 10, "PBEsol": 12}}, "VASP's_error_in_b_in_HSE06_percent": -7}}, "¹⁷O": {"I": "5/2", "γ/2π_MHz/T": -5.774, "Q_barn": -0.0256, "natural_abundance_percent": 0.038, "tests_on_radicals": {"with s-like spin": {"all_electron_a_in_HSE06_MHz": -275, "VASP's_error_percent": {"HSE06": 3, "r²SCAN": 15, "PBEsol": 6}}, "with pure p spin": {"all_electron_a_in_HSE06_MHz": -58.8, "VASP's_error_percent": {"HSE06": 5, "r²SCAN": 69, "PBEsol": 19}}, "VASP's_error_in_b_in_HSE06_percent": 2}}}, "about_the_shells": "No symmetry was imposed on the runs. The approximate point group has those of the crystal's operations that keep the nearby atoms within 0.07 Å (0.2 Å in a flexible network, if its bonds match), and the main spins and their couplings within 15%, in HSE06 or on a mesh if one was run. Spins and tensors are averaged over it, since the supercell and its k-point often have less symmetry than the defect. Where they split like nuclei by more than that, the group found is too low. A shell is the nuclei of one element that lie about as far from the defect's middle and whose principal values match within about 5% of the largest, by symmetry or by chance. Its values are their mean, and its place, neighbours and axis are those of one of them. Only the defect's own atoms, those with the most spin and the most strongly coupled are given, and none that lies nearly as close to the defect's image in the next cell. The values are for one frozen structure, whose spin can be gathered on fewer atoms than ESR finds. A real centre that hops or tunnels between like distortions shows their average, and one on another of the host's sites may differ.", "approximate_point_group": "C1", "shells": [{"nucleus": "⁷Li", "count": 1, "role": "the defect's own", "place_Å": "0.00 0.00 0.00", "from_the_nearest_atom_with_the_most_spin_Å": 2.43, "neighbours": "5 O at 1.82 to 2.11 Å and 2 Hf at 2.43 to 2.60 Å", "spin_on_each_atom": {"HSE06": 0.008, "DD-PBE0": 0.008, "r²SCAN": 0.007, "PBEsol": 0.009}, "spin_in_its_sphere_in_HSE06": {"p": 0.001}, "isotropic_a_MHz": {"HSE06": 0.56, "DD-PBE0": 0.55, "PBEsol": 0.45}, "axial_b_MHz": {"HSE06": 0.8, "DD-PBE0": 0.79, "r²SCAN": 0.72, "PBEsol": 0.64}, "principal_values_in_HSE06_MHz": [2.16, -0.36, -0.12], "axis_of_b_in_HSE06": "-0.64 0.35 0.68", "quadrupole_coupling_eQVzz/h_MHz": {"HSE06": -0.29, "DD-PBE0": -0.29, "r²SCAN": -0.28, "PBEsol": -0.26}, "η_in_HSE06": 0.62}, {"nucleus": "¹⁷⁷Hf", "count": 1, "role": "the one with the most spin in HSE06", "place_Å": "-1.44 0.59 1.87", "neighbours": "7 O at 2.05 to 2.26 Å and 1 Li at 2.43 Å", "spin_on_each_atom": {"HSE06": 0.294, "DD-PBE0": 0.289, "r²SCAN": 0.274, "PBEsol": 0.233}, "spin_in_its_sphere_in_HSE06": {"s": 0.002, "p": 0.004, "d": 0.256}, "isotropic_a_MHz": {"HSE06": -12.1, "DD-PBE0": -9.88, "r²SCAN": -13.8}, "axial_b_MHz": {"HSE06": 7.97, "DD-PBE0": 8.09, "r²SCAN": 6.2, "PBEsol": 7.03}, "principal_values_in_HSE06_MHz": [-25.0, -15.2, 3.8], "axis_of_b_in_HSE06": "-0.05 1.00 0.08"}, {"nucleus": "¹⁷⁷Hf", "count": 1, "place_Å": "-3.45 3.03 1.29", "from_the_nearest_atom_with_the_most_spin_Å": 3.22, "neighbours": "7 O at 2.07 to 2.25 Å", "spin_on_each_atom": {"HSE06": 0.155, "DD-PBE0": 0.155, "r²SCAN": 0.149, "PBEsol": 0.138}, "spin_in_its_sphere_in_HSE06": {"s": 0.001, "p": 0.003, "d": 0.128}, "isotropic_a_MHz": {"HSE06": -17.8, "DD-PBE0": -16.9, "r²SCAN": -24.1, "PBEsol": -10.1}, "axial_b_MHz": {"HSE06": 5.64, "DD-PBE0": 5.75, "r²SCAN": 4.89, "PBEsol": 5.34}, "principal_values_in_HSE06_MHz": [-24.8, -22.1, -6.56], "axis_of_b_in_HSE06": "0.98 -0.20 0.05"}, {"nucleus": "¹⁷⁷Hf", "count": 1, "place_Å": "-3.96 0.01 3.93", "from_the_nearest_atom_with_the_most_spin_Å": 3.3, "neighbours": "7 O at 2.05 to 2.23 Å", "spin_on_each_atom": {"HSE06": 0.031, "DD-PBE0": 0.031, "r²SCAN": 0.034, "PBEsol": 0.038}, "spin_in_its_sphere_in_HSE06": {"s": 0.001, "d": 0.03}, "isotropic_a_MHz": {"HSE06": 16.8, "DD-PBE0": 17.1, "r²SCAN": 13.3, "PBEsol": 17.3}, "axial_b_MHz": {"HSE06": -0.84, "DD-PBE0": -0.87, "r²SCAN": -0.83, "PBEsol": -1.05}, "principal_values_in_HSE06_MHz": [18.0, 17.4, 15.1], "axis_of_b_in_HSE06": "-0.28 0.53 0.80"}, {"nucleus": "¹⁷⁷Hf", "count": 1, "place_Å": "-3.94 5.21 3.88", "from_the_nearest_atom_with_the_most_spin_Å": 5.62, "neighbours": "7 O at 2.05 to 2.26 Å", "spin_on_each_atom": {"HSE06": 0.01, "DD-PBE0": 0.01, "r²SCAN": 0.012, "PBEsol": 0.014}, "spin_in_its_sphere_in_HSE06": {"s": 0.001, "d": 0.009}, "isotropic_a_MHz": {"HSE06": 17.0, "DD-PBE0": 17.4, "r²SCAN": 15.4, "PBEsol": 17.4}, "axial_b_MHz": {"HSE06": -0.42, "DD-PBE0": -0.43, "r²SCAN": -0.42, "PBEsol": -0.53}, "principal_values_in_HSE06_MHz": [17.6, 17.2, 16.2], "axis_of_b_in_HSE06": "0.52 -0.01 0.85"}, {"nucleus": "¹⁷O", "count": 1, "place_Å": "-3.06 1.58 2.82", "from_the_nearest_atom_with_the_most_spin_Å": 2.13, "neighbours": "4 Hf at 2.12 to 2.28 Å", "spin_on_each_atom": {"HSE06": 0.088, "DD-PBE0": 0.088, "r²SCAN": 0.085, "PBEsol": 0.078}, "spin_in_its_sphere_in_HSE06": {"p": 0.019}, "isotropic_a_MHz": {"HSE06": -2.11, "DD-PBE0": -2.08, "r²SCAN": -7.78, "PBEsol": 0.21}, "core's_part_of_a_in_HSE06_MHz": 3.85, "axial_b_MHz": {"HSE06": -7.08, "DD-PBE0": -7.07, "r²SCAN": -6.91, "PBEsol": -6.04}, "principal_values_in_HSE06_MHz": [-16.3, 5.9, 4.05], "axis_of_b_in_HSE06": "0.64 0.68 -0.36", "quadrupole_coupling_eQVzz/h_MHz": {"HSE06": -0.6, "DD-PBE0": -0.6, "r²SCAN": -0.57, "PBEsol": -0.51}, "η_in_HSE06": 0.39}, {"nucleus": "¹⁷O", "count": 1, "place_Å": "-2.36 4.14 2.93", "from_the_nearest_atom_with_the_most_spin_Å": 3.82, "neighbours": "4 Hf at 2.13 to 2.25 Å", "spin_on_each_atom": {"HSE06": 0.046, "DD-PBE0": 0.047, "r²SCAN": 0.045, "PBEsol": 0.044}, "spin_in_its_sphere_in_HSE06": {"p": 0.012}, "isotropic_a_MHz": {"HSE06": -3.02, "DD-PBE0": -2.98, "r²SCAN": -5.94, "PBEsol": -1.19}, "core's_part_of_a_in_HSE06_MHz": 2.22, "axial_b_MHz": {"HSE06": -3.62, "DD-PBE0": -3.65, "r²SCAN": -3.61, "PBEsol": -3.4}, "principal_values_in_HSE06_MHz": [-10.3, 0.84, 0.35], "axis_of_b_in_HSE06": "0.85 -0.24 -0.46", "quadrupole_coupling_eQVzz/h_MHz": {"HSE06": -0.81, "DD-PBE0": -0.79, "r²SCAN": -0.72, "PBEsol": -0.68}, "η_in_HSE06": 0.33}, {"nucleus": "¹⁷⁷Hf", "count": 1, "place_Å": "-3.06 0.03 -1.34", "from_the_nearest_atom_with_the_most_spin_Å": 3.65, "neighbours": "7 O at 2.03 to 2.25 Å", "spin_on_each_atom": {"HSE06": 0.008, "DD-PBE0": 0.008, "r²SCAN": 0.009, "PBEsol": 0.011}, "spin_in_its_sphere_in_HSE06": {"d": 0.008}, "isotropic_a_MHz": {"HSE06": 9.59, "DD-PBE0": 9.58, "r²SCAN": 7.46, "PBEsol": 7.73}, "axial_b_MHz": {"HSE06": -0.34, "DD-PBE0": -0.34, "r²SCAN": -0.33, "PBEsol": -0.35}, "principal_values_in_HSE06_MHz": [10.1, 9.74, 8.9], "axis_of_b_in_HSE06": "-0.51 0.77 -0.39"}], "agreement_between_methods": {"about": "Each is against HSE06. The overlap is 1 − Σ|s − s′|/Σ(|s| + |s′|) over all atoms, and is 1 where their spins are the same. The counts and the mean are over the shells above that have a principal value of 5 MHz or more in HSE06, and the mean is of the changes' sizes, in the principal value whose axis lies nearest to that of HSE06's largest. DD-PBE0 has nearly HSE06's share of exact exchange in this host, so their agreement is little test.", "DD-PBE0": {"overlap_of_the_atoms'_spins": 0.99, "shells_with_the_same_sign_of_a": "7 of 7", "same_strongest_shell": false, "mean_change_in_the_largest_principal_value_percent": 2}, "r²SCAN": {"overlap_of_the_atoms'_spins": 0.96, "shells_with_the_same_sign_of_a": "7 of 7", "same_strongest_shell": false, "mean_change_in_the_largest_principal_value_percent": 19}, "PBEsol": {"overlap_of_the_atoms'_spins": 0.89, "shells_with_the_same_sign_of_a": "5 of 7", "same_strongest_shell": false, "mean_change_in_the_largest_principal_value_percent": 26}}, "host_crystal": {"space_group": "P2_1/c", "primitive_cell_Å": ["5.1136 0.0000 -0.0068", "0.0000 5.1816 0.0000", "-0.8647 0.0000 5.2237"], "supercell_matrix": [[-1, 2, -1], [1, 2, 1], [2, -1, -1]], "nearest_image_Å": 12.4}, "run_times": ["a rough start in PBEsol or PBEsol+U, an HSE06 relaxation, and the couplings in HSE06 and then in the three other methods, in VASP (145 atoms): 7,393 s on 16 vCPUs (AMD EPYC)."]}